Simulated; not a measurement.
{"title": "Electromigration barriers: the Al adatom on Al3Hf(001)", "crystal": {"formula": "Al3Hf", "structure": "D022", "space group": "I4/mmm (139)", "r²SCAN conventional cell's edges in Å, and its angles": [3.922, 3.922, 8.856, 90.0, 90.0, 90.0]}, "face": "A bare cut whose top atoms have shifted to the lowest form that was found within its own cell, 0.03 J/m² under the relaxed ideal cut in r²SCAN. The learned potentials PET-MAD and PET-OMat proposed such forms, and DFT relaxed their lowest few. Such a form can have a whole layer shifted, or two atoms exchanged. There was no search for a wider reconstruction or for segregation. It has Al outermost. The face was chosen before that search, among relaxed ideal cuts. Of this plane's 2 cuts this was the lowest in r²SCAN, at the exact composition. Those cuts are all between whole layers. A face with only part of its top layer wasn't among them, and can be lower.", "method": "Plane-wave PAW DFT, in a periodic slab of 80 atoms, 8.5 Å thick, with its lowest layers held, about 15 Å of vacuum and a dipole correction, at the perfect crystal's lattice at 0 K, with no spin–orbit coupling or zero-point energy. The learned potential PET-MAD proposed the starting structures, and gives none of the values. Structures and vibrations are r²SCAN's, without spin, with 0.25 eV of Gaussian smearing and k-points about 0.20 Å⁻¹ apart. Energies are single points on an interpolated mesh that is twice as fine, extrapolated from 0.15 eV of smearing to none, each with a search for lower electronic and magnetic states at 0.28 Å⁻¹. PBEsol and RPBE take those structures, scaled to their own volumes of the crystal. The smooth cutoff's middle is 360 eV in r²SCAN and 360 eV in the others.", "lab_check": "This method missed its lab check. The main method differed from 11 measured barriers of a metal's own adatom, on faces of Al, Cu, Ir, Rh and W, by 22% on average (9 too high), and gave no value for 1 more. Our limit for passing is 20%. Vacancies, formation energies and compounds' faces are unchecked.", "our_tests": "In r²SCAN, on pure metals, larger slabs moved 47 defects' easiest barriers on average by 5% of their mean size (0.29 eV at most, and 8 by over 10%), their formation energies by 10% (0.22 eV, and 22), and 39 activation energies by 4% (0.28 eV, and 7). Denser k-points moved barriers and activation energies by under 1% on average, and δD's prefactor by up to twofold. Compounds' faces weren't tested so. A search can miss a lower form or route. ", "about": "As this defect travels it carries 1 Al atom with it. A migration barrier is the highest saddle of the lowest route found on which the defect advances without end, over the lowest form that has the same atoms, which needn't lie on that route. How much it carries depends on its number too, so the activation energy adds its formation energy, with atoms taken from or given to the bulk. That is an effective energy at 300 °C, with the chemical potentials that the bulk's single defects set at the exact composition. δD is its number per area in equilibrium, with its vibrations' entropy, times its diffusion coefficient and an atom's volume, on a terrace with no steps or thermal expansion. Neither δD nor the activation energy is given where it forms for under 0.15 eV in this slab, since a face with so cheap a defect wouldn't stay in this form. Rates are from classical harmonic transition-state theory, with the forms in equilibrium with each other, and are poor for barriers under about 0.15 eV. All methods use r²SCAN's vibrations of all the free atoms, in which any mode under 0.9 THz counts as that, but for a saddle's unstable one. Diffusion is that of a walk on the listed hops. A hop with no prefactor of its own takes that of r²SCAN's limiting one, and a form with no vibrations of its own takes the entropy of r²SCAN's lowest. The walk's count of parallel paths can be threefold off. The temperatures stand for a working chip, an accelerated test and the hottest step in making its wiring, at zero pressure. The current's force isn't calculated here. Lengths are in Å, volumes in Å³, charges in e and moments in μB. Bader charges are rough, and are left out where the program found their basins unstable.", "search": {"about": "The potential tried the extra atom's hops, alone and in exchange with a neighbour. The defect could have at most two further misplaced atoms or empty sites, within about 5 Å, and no deeper than 1.6 Å. That width left out its displaced neighbours. It sought no saddle over 7 eV. r²SCAN screened the likely hops by single points, and refined the lowest routes by climbing-image elastic bands.", "on the potential": {"forms": 3, "elastic bands": 18}, "in r²SCAN": {"single points": 7, "relaxations": 3, "elastic bands": 1}}, "supercell": [[7.844, -7.844, 0.0], [7.844, 7.844, 0.0], [0.0, 0.0, 24.0]], "top layers of the clean face, in r²SCAN": {"Al": {"mean Bader charge": -0.07}}, "forms, with energies over each method's lowest": [{"form": 1, "energy, eV": {"r²SCAN": 0.0, "PBEsol": 0.0, "RPBE": 0.0}, "in r²SCAN": {"parts": [{"part": "Al adatom", "height over the top": 1.73, "straight beneath": "Hf, 3.9 down", "neighbours": {"Al": "4 at 2.62"}, "Bader charge": 0.14}], "structure": {"elements, in order": "Al24Hf8Al41Hf8", "positions": [[7.844, -5.883, 6.5], [1.961, 0.0, 6.5], [0.0, 0.0, 8.714], [3.922, -1.961, 6.5], [5.883, -3.922, 6.5], [3.922, -3.922, 8.714], [3.922, 1.961, 6.5], [5.883, 0.0, 6.5], [3.922, 0.0, 8.714], [11.7659, -1.961, 6.5], [5.883, 3.922, 6.5], [3.922, 3.922, 8.714], [7.844, -1.961, 6.5], [9.805, -3.922, 6.5], [7.844, -3.922, 8.714], [7.844, 1.961, 6.5], [9.805, 0.0, 6.5], [7.844, 0.0, 8.714], [7.844, 5.883, 6.5], [9.805, 3.922, 6.5], [7.844, 3.922, 8.714], [11.7659, 1.961, 6.5], [13.7269, 0.0, 6.5], [11.7659, 0.0, 8.714], [1.961, 1.961, 8.714], [5.883, -1.961, 8.714], [5.883, 1.961, 8.714], [5.883, 5.883, 8.714], [9.805, -1.961, 8.714], [9.805, 1.961, 8.714], [1.961, -1.961, 8.714], [5.883, -5.883, 8.714], [1.9611, 0.0048, 10.7953], [7.8491, -5.8831, 10.7952], [7.8375, -3.9153, 12.9347], [7.8029, -5.8835, 15.0314], [1.9612, -0.0415, 15.0315], [5.884, -3.93, 10.779], [3.9142, -1.9603, 10.779], [3.9287, -0.0068, 12.934], [3.9625, -1.9558, 14.9868], [5.8873, -3.882, 14.987], [5.8822, 0.0079, 10.7789], [3.9169, 1.9609, 10.7952], [3.9283, 3.9287, 12.9342], [3.9632, 1.9603, 15.0312], [5.8788, -0.0402, 14.9861], [5.8819, 3.9142, 10.779], [11.7578, -1.9615, 10.7791], [11.7714, -0.0051, 12.9211], [11.8056, -1.9648, 14.9877], [5.8774, 3.9627, 14.9869], [9.8049, -3.9269, 10.7955], [7.852, -1.9618, 10.7791], [7.8384, -0.0053, 12.9205], [7.8036, -1.9662, 14.9877], [9.8053, -3.8811, 15.0317], [9.805, 0.0012, 10.7868], [7.8449, 1.9611, 10.7867], [7.8382, 3.9275, 12.9203], [7.8428, 1.962, 14.9908], [9.8038, 0.0009, 14.991], [9.805, 3.9209, 10.7866], [7.8518, 5.8836, 10.779], [-0.0064, -0.0071, 12.9344], [7.8039, 5.8867, 14.9864], [9.8053, 3.9221, 14.991], [13.7278, 0.0079, 10.7791], [11.765, 1.9609, 10.7869], [3.9276, -3.9166, 12.9206], [11.7665, 1.9609, 14.9907], [13.7324, -0.0407, 14.9878], [1.9607, 1.961, 16.7285], [1.9611, 1.9606, 12.8661], [5.8832, -1.9612, 12.783], [5.8762, 1.961, 12.8606], [5.8826, 5.883, 12.783], [9.8049, -1.9671, 12.8615], [9.8047, 1.9614, 12.8399], [1.9612, -1.9548, 12.8608], [5.8898, -5.8832, 12.8611]]}}}, {"form": 2, "energy, eV": {"r²SCAN": 0.23, "PBEsol": 0.24, "RPBE": 0.25}, "in r²SCAN": {"parts": [{"part": "Al adatom", "height over the top": 1.81, "straight beneath": "Al, 3.7 down", "neighbours": {"Al": "4 at 2.63"}}]}}], "hops, with energies likewise": [{"hop": 1, "from form": 2, "to form": 2, "moves": ["Al goes 2.57 Å, from Al's site to off the sites", "Al goes 2.57 Å, from off the sites to Al's site"], "saddle, eV": {"r²SCAN": 0.8, "PBEsol": 0.86, "RPBE": 0.74}, "r²SCAN Vineyard prefactor from form 1, THz": 2.4}], "directions": {"in any direction": {"the hops in one period of r²SCAN's route, each in some orientation and sense": [1], "limiting hop": {"r²SCAN": 1, "PBEsol": 1, "RPBE": 1}, "migration barrier, eV": {"r²SCAN": 0.8, "PBEsol": 0.86, "RPBE": 0.74, "spread": "0.13 eV, or 16% of their mean size"}, "form 1 isn't on this route, whose barrier from its own lowest form is, in eV": {"r²SCAN": 0.58, "PBEsol": 0.63, "RPBE": 0.48}, "activation energy, with its formation, eV": {"r²SCAN": 1.12, "PBEsol": 1.21, "RPBE": 0.95, "spread": "0.26 eV, or 24% of their mean size"}, "rates": {"r²SCAN unstable mode, i THz": 1.1, "r²SCAN Vineyard prefactor from form 1, in the fixed cell, THz": 2.4, "log10 of the passages over one such saddle each way, per second, over the number of defects in the lowest form": {"100 °C": {"r²SCAN": 1.5, "PBEsol": 0.7, "RPBE": 2.4, "spread": 1.7}, "300 °C": {"r²SCAN": 5.3, "PBEsol": 4.8, "RPBE": 5.9, "spread": 1.1}, "400 °C": {"r²SCAN": 6.4, "PBEsol": 5.9, "RPBE": 6.9, "spread": 1.0}}}, "log10 of the defect's own diffusion coefficient at 300 °C, in cm²/s": {"r²SCAN": -9.5, "PBEsol": -10.0, "RPBE": -8.9}, "log10 of δD, in cm³/s": {"100 °C": {"r²SCAN": -25.3, "PBEsol": -26.6, "RPBE": -23.0, "spread": 3.6}, "300 °C": {"r²SCAN": -20.0, "PBEsol": -20.8, "RPBE": -18.5, "spread": 2.3}, "400 °C": {"r²SCAN": -18.6, "PBEsol": -19.3, "RPBE": -17.3, "spread": 2.0}}, "limiting saddle, in r²SCAN": {"moving atoms": [{"element": "Al", "off the straight line": 0.07, "neighbours": {"Al": "2 at 2.53, 1 at 2.56, 1 at 2.86, 1 at 3.13"}}, {"element": "Al", "off the straight line": 0.07, "neighbours": {"Al": "2 at 2.53, 1 at 2.56, 1 at 2.86, 1 at 3.13"}}], "structure": {"elements, in order": "Al24Hf8Al41Hf8", "positions": [[7.844, -5.883, 6.5], [1.961, 0.0, 6.5], [0.0, 0.0, 8.714], [3.922, -1.961, 6.5], [5.883, -3.922, 6.5], [3.922, -3.922, 8.714], [3.922, 1.961, 6.5], [5.883, 0.0, 6.5], [3.922, 0.0, 8.714], [11.7659, -1.961, 6.5], [5.883, 3.922, 6.5], [3.922, 3.922, 8.714], [7.844, -1.961, 6.5], [9.805, -3.922, 6.5], [7.844, -3.922, 8.714], [7.844, 1.961, 6.5], [9.805, 0.0, 6.5], [7.844, 0.0, 8.714], [7.844, 5.883, 6.5], [9.805, 3.922, 6.5], [7.844, 3.922, 8.714], [11.7659, 1.961, 6.5], [13.7269, 0.0, 6.5], [11.7659, 0.0, 8.714], [1.961, 1.961, 8.714], [5.883, -1.961, 8.714], [5.883, 1.961, 8.714], [5.883, 5.883, 8.714], [9.805, -1.961, 8.714], [9.805, 1.961, 8.714], [1.961, -1.961, 8.714], [5.883, -5.883, 8.714], [1.961, 0.0, 10.7682], [7.8304, -5.8773, 10.8005], [7.846, -3.922, 13.0501], [7.9041, -6.0894, 15.0335], [1.9609, 0.0, 14.9489], [5.883, -3.922, 10.8319], [3.9355, -1.9667, 10.8005], [3.9253, 0.0139, 12.8712], [3.8618, -1.7545, 15.0336], [4.605, -3.922, 16.1054], [5.8829, -0.0048, 10.7807], [3.9193, 1.9617, 10.766], [3.921, 3.922, 12.8734], [3.9155, 1.9823, 14.9464], [5.883, 0.0689, 14.9459], [5.883, 3.922, 10.7613], [11.7633, -1.9618, 10.766], [11.7693, -0.0139, 12.8712], [11.7594, -1.9823, 14.9464], [5.8829, 3.922, 14.9477], [9.7902, -3.922, 10.7838], [7.8304, -1.9667, 10.8005], [7.8406, 0.0139, 12.8712], [7.9041, -1.7545, 15.0336], [9.8031, -3.922, 14.9993], [9.8049, 0.0, 10.7682], [7.8466, 1.9618, 10.766], [7.8449, 3.922, 12.8734], [7.8505, 1.9824, 14.9464], [9.8049, 0.0, 14.9489], [9.8197, 3.922, 10.7838], [7.8466, 5.8822, 10.766], [-0.0034, -0.0139, 12.8712], [7.8505, 5.8616, 14.9464], [9.8069, 3.922, 14.9993], [13.7269, 0.0048, 10.7807], [11.7795, 1.9667, 10.8005], [3.9199, -3.922, 13.0501], [11.7057, 1.7545, 15.0335], [13.7269, -0.0689, 14.9458], [-0.6828, 3.922, 16.1058], [1.9659, 1.9576, 12.8158], [5.883, -1.9564, 12.9047], [5.8829, 1.9746, 12.7996], [5.883, 5.8694, 12.7996], [9.8099, -1.9576, 12.8157], [9.8, 1.9576, 12.8157], [1.956, -1.9576, 12.8157], [5.8829, -5.8876, 12.9047]]}}}}, "for reference, copper's adatom on (111), calculated alike": {"migration barrier, eV": {"r²SCAN": 0.05, "PBEsol": 0.05, "RPBE": 0.05}, "activation energy, with its formation, eV": {"r²SCAN": 0.94, "PBEsol": 0.99, "RPBE": 0.75}}, "run_times": ["r²SCAN relaxation of the crystal, and its stresses in each functional, in the DFT code (4 atoms): 100 s on 16 vCPUs (AMD EPYC).", "r²SCAN relaxation of the clean face in the DFT code (10 atoms): 7 s on 16 vCPUs (Intel Xeon 6975P-C).", "r²SCAN relaxation, 4 runs (80 to 81 atoms): 9 to 13 s each on one H100.", "r²SCAN single point, with a search for lower electronic states, in the DFT code (80 atoms): 536 s on 16 vCPUs (AMD EPYC 9755).", "PBEsol single point, with a search for lower electronic states, in the DFT code, 4 runs (80 to 81 atoms): 17 to 19 s each on one H100.", "RPBE single point, with a search for lower electronic states, in the DFT code, 4 runs (80 to 81 atoms): 14 to 18 s each on one H100.", "r²SCAN vibrations in the DFT code, 2 runs (80 to 81 atoms): 17 to 50 s each on one H100.", "search for forms and paths on a learned potential (81 atoms): 347 s on 16 vCPUs (AMD EPYC).", "r²SCAN single points on proposed structures in the DFT code, 2 runs (81 atoms): 26 to 359 s each on 16 vCPUs (AMD EPYC, Intel Xeon).", "r²SCAN climbing-image elastic band in the DFT code (81 atoms): 27 s on one H100.", "r²SCAN single point, with a search for lower electronic states, in the DFT code, 3 runs (81 atoms): 18 to 23 s each on one H100.", "r²SCAN vibrations, for some of the atoms, in the DFT code, 2 runs (81 atoms): 49 to 56 s each on one H100."]}